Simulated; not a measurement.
{"formula": "K3MnBr5", "space_group": "I4/mcm", "property": "magnetic ordering temperature, exchange couplings and magnons", "method": {"name": "r²SCAN+U+rVV10 (U = 1.7 eV on Mn) fit to collinear orders' energies, with a classical Monte Carlo", "program": "The DFT code and UppASD 6.0.2", "known_error": "On oxides and fluorides with a U it was mostly too low, and came within a quarter of the measured ordering temperature for 7 of 9 in our first test but only 1 of 11 in a second, where it gave 0.1 to 2 times the measured one, and it was far too high for a ferromagnetic iodide."}, "notes": ["The couplings are from the energies of collinear orders, with the relaxed crystal held. 10 runs were made, in cells of up to 36 atoms. The k-meshes have 8 to 16 points.", "The magnons are from linear spin-wave theory without anisotropy.", "The Curie–Weiss temperature is much rougher than an ordering temperature, and can have the wrong sign where couplings compete.", "A coupling's neighbours are the number of such pairs that an atom of its first site has, on average.", "With the same couplings, quantum spins S would have mean-field and Curie–Weiss temperatures (S + 1)/S times as large as these classical ones.", "With a U the couplings and magnons may still be too strong. Classical spins order too low, which can hide that in the temperature.", "The remaining notes are on the crystal's structure and ground state.", "In our tests on five chlorides and bromides, the gap in r²SCAN with a U was up to 1.5 eV too narrow.", "r²SCAN+U+rVV10 can choose the wrong magnetic order, or give one to a crystal that really has none."], "caution": "Some of these results are doubtful; see the notes after them.", "values": {"neel_temperature_K": 2.7, "mean_field_temperature_K": 3.7, "curie_weiss_temperature_K": -3.7, "model_keeps_the_order": true, "magnon_bandwidth_meV": 0.38, "fastest_magnon_speed_km_per_s": 0.25, "slowest_magnon_speed_km_per_s": 0.21, "mean_spins_with_what_they_induce_μB": {"Mn": 5.0}, "chief_couplings": [{"pair": "Mn–Mn", "distance_Å": 6.15, "neighbours": 4, "spins": "opposed", "J_meV": -0.16}, {"pair": "Mn–Mn", "distance_Å": 7.54, "neighbours": 2, "spins": "opposed", "J_meV": -0.16}]}, "structure": {"cell": {"a": 8.697, "c": 15.09}, "sites": [["K", "4a", 0, 0, 0.25], ["K", "8h", 0.1541, 0.6541, 0], ["Mn", "4b", 0, 0.5, 0.25], ["Br", "4c", 0, 0, 0], ["Br", "16l", 0.1575, 0.6575, 0.3533]], "relaxed_in": "r²SCAN+U+rVV10 (U = 1.7 eV on Mn)", "starting_structure": "a calculated one from the Alexandria database"}, "ground_state": {"method": "r²SCAN+U+rVV10", "program": "dft", "energy_above_hull_meV_per_atom": 33, "magnetic_order": "antiferromagnetic"}, "notes_on_the_results": {"notes": ["They are fitted to E = −Σ J e·e over pairs of unit vectors, so a positive J favours parallel spins. There are 3 couplings, out to 8.7 Å, which take in those of longer bonds. Of the couplings, 1 is too small to tell from none, and taken as none. The fit misses the energies by 0.02 meV per spin, where those energies span 0.97 meV per spin. So large a misfit could hide weak couplings that matter, so the results are rough.", "All of one atom's couplings add up to: Mn +0.96 meV. In such a sum each counts as positive where it favours this order. In the model, parallel spins lie 0.96 meV per spin above this order, with the structure held.", "In the model this order is stable against every small turn, so no spiral, canting or other order lies lower."]}, "run_times": {"this_property": ["r²SCAN+U+rVV10 single point, 2 runs (18 atoms, 16 k-points, spin-polarised): 21 to 24 s each on 4 vCPUs (Intel Xeon).", "r²SCAN+U+rVV10 single point, 8 runs (36 atoms, spin-polarised): from 8 s to 20 s (both of those: 8 k-points) on 16 vCPUs, summing to 1.8 min.", "UppASD, classical Heisenberg Monte Carlo temperature scan with the model's ground state and spin waves (2 spins and 6 couplings per cell, supercells of some thousands of spins): 21 s on 16 vCPUs (AMD EPYC).", "Together these used 38 vCPU-minutes."]}}